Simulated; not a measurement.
{"formula": "RbLiTiTe3", "space_group": "P2_1/m", "property": "relaxed structure and formation energy", "method": {"name": "r²SCAN+rVV10", "program": "dft"}, "notes": ["A learned potential took the relaxation's first steps, and DFT finished it. No distortion of lower symmetry was looked for, except any that an order of spins or orbitals brings, so the crystal may be unstable against one.", "The values with spin–orbit coupling rest on a further run, with no atom moved. All the others leave it out. The states at the Fermi level that it has with the coupling are averaged over about 0.1 eV.", "The hull is built from a list of measured and predicted phases of these elements, in the same method. Most of those were relaxed by a learned potential and then loosely by DFT, which in a few left the potential's cell as it was.", "In our tests the cohesive energies of 22 transition metals missed by 0.4 eV per atom on average, and a compound carries its elements' errors in proportion.", "A label such as Te1 counts that element's sites, in the structure's order.", "The formation energy is relative to bcc Rb, bcc Li, ω-Ti (lower in r²SCAN+rVV10 than its usual form) and trigonal Te.", "Our list of phases has no other structure of this formula, so none was compared.", "With spin–orbit coupling a gap in r²SCAN+rVV10 is usually too narrow, so it needn't be nearer the real one than the gap without."], "caution": "Some of these results are doubtful; see the notes after them.", "values": {"formation_energy_eV_per_atom": -1.026, "energy_above_hull_meV_per_atom": 41, "cohesive_energy_eV_per_atom": 3.51, "band_gap_eV": 0.18, "gap_is_direct": false, "least_direct_gap_eV": 0.21, "density_g_per_cm3": 4.77, "volume_Å3_per_atom": 30.35, "magnetic_order": "none", "formation_energy_with_spin_orbit_eV_per_atom": -1.021, "band_gap_with_spin_orbit_eV": 0.0, "states_at_fermi_level_with_spin_orbit_per_eV_per_atom": 0.04, "dimensions_of_bonding": 3, "is_polar": false, "nearest_neighbours_Å": {"Li–Te": 2.7, "Ti–Te": 2.72, "Rb–Te": 3.59}, "neighbours": {"Rb": "8 Te at 3.59 to 4.28 Å, 3 Li (2 at 4.10 and 1 at 4.29 Å) and 2 Rb at 4.11 Å", "Li": "4 Te (1 at 2.70, 2 at 2.71 and 1 at 2.81 Å), 2 Li at 2.97 Å and 2 Ti at 3.33 Å [LiTe₄ tetrahedron, angles 99 to 115°]", "Ti": "6 Te at 2.72 to 2.84 Å and 2 Li at 3.33 Å [TiTe₆ octahedron, angles 80 to 103°]", "Te1": "1 Li at 2.70 Å, 2 Ti at 2.81 Å and 3 Rb (2 at 3.69 and 1 at 4.28 Å)", "Te2": "3 Ti (1 at 2.83 and 2 at 2.84 Å) and 2 Rb at 3.59 Å", "Te3": "3 Li (2 at 2.71 and 1 at 2.81 Å), 1 Ti at 2.72 Å and 3 Rb (2 at 3.70 and 1 at 3.97 Å)"}, "lowest_mixture_of_other_formulas": [{"formula": "Rb2Li2TiTe4", "space_group": "P4_2/mcm", "share_of_atoms": 0.75, "formation_energy_eV_per_atom": -1.145, "structure_is_from": "our own calculations"}, {"formula": "TiTe2", "space_group": "P-3m1", "share_of_atoms": 0.25, "formation_energy_eV_per_atom": -0.83, "structure_is_from": "the Materials Project"}], "energy_above_that_mixture_meV_per_atom": 41}, "structure": {"cell": {"a": 8.87, "b": 4.115, "c": 10.745, "beta": 111.78}, "sites": [["Rb", "2e", 0.2642, 0.25, 0.2922], ["Li", "2e", 0.0718, 0.25, 0.6048], ["Ti", "2e", 0.6934, 0.25, 0.1594], ["Te", "2e", 0.1039, 0.25, 0.8643], ["Te", "2e", 0.5403, 0.25, 0.8768], ["Te", "2e", 0.7463, 0.25, 0.4254]], "relaxed_in": "r²SCAN+rVV10", "before_relaxation": {"source": "a calculated one from the Alexandria database", "space_group": "P2_1/m", "cell": {"a": 9.358, "b": 4.122, "c": 10.727, "beta": 112.76}, "sites": [["Rb", "2e", 0.2474, 0.25, 0.2744], ["Li", "2e", 0.0735, 0.25, 0.6052], ["Ti", "2e", 0.6913, 0.25, 0.1614], ["Te", "2e", 0.1189, 0.25, 0.8695], ["Te", "2e", 0.5325, 0.25, 0.8735], ["Te", "2e", 0.7547, 0.25, 0.4307]]}}, "notes_on_the_results": {"notes": ["With a gap as narrow as this crystal's, r²SCAN+rVV10 can put the wrong valley lowest, as it does in Ge.", "Through its 4 Te, Li shares edges with 2 Li and 2 Ti, and corners with 2 Li (Li–Te–Li 99°) and 1 Ti. Through its 6 Te, Ti shares edges with 2 Li and 4 Ti, and a corner with 1 Li. That count leaves out Rb.", "No moments survive from a start with parallel spins.", "The band gap is indirect, from Γ to the zone-boundary point k = (0, 0, 0.5). The least direct gap lies at Γ. Here k is in the reciprocal axes of the conventional cell.", "With spin–orbit coupling any gap is at most 0.04 eV.", "In r²SCAN+rVV10, a gap as narrow as this crystal's is often half the real one, or less."], "on_the_method": {"known_error": "On compounds with a large volume per atom in our tests, it missed measured formation enthalpies by 0.06 eV per atom and volumes by 1.7% on average. Its competing phases and elements may have used any of our builds. Put on one zero, their energies agreed within 0.13 meV per atom in nine of ten, but about one magnetic run in fifty ended in another state."}}, "run_times": {"relaxation_and_ground_state": ["The learned potential PET-MAD, first guess at the structure, which DFT may not use (12 atoms): 12 s on 4 vCPUs (Intel Xeon).", "r²SCAN+rVV10 single point, 4 runs (12 atoms): from 14 s (36 k-points) to 31 s (24 k-points, spin-polarised) on 4 vCPUs (Intel Xeon), summing to 88 s.", "r²SCAN+rVV10 single point, 2 runs (12 atoms): 13 s (120 k-points) and 15 s (144 k-points) on 16 vCPUs (Intel Xeon).", "r²SCAN+rVV10 relaxation (12 atoms, 60 k-points, 7 steps): 8 s on 16 vCPUs (AMD EPYC).", "r²SCAN+rVV10 single point with band energies, 3 runs (12 atoms, 60 k-points): from 12 s (bands at 24 k-points) to 20 s (bands at 122 k-points) on 16 vCPUs (Intel Xeon), summing to 46 s.", "r²SCAN+rVV10+SOC single point with band energies (12 atoms, 36 k-points, bands at 12 k-points): 17 s on 16 vCPUs (Intel Xeon).", "r²SCAN+rVV10+SOC single point with density of states (12 atoms, 70 k-points, 560-point k-mesh for the density of states): 7.9 min on 16 vCPUs (Intel Xeon).", "Together these used 2.7 vCPU-hours."]}}